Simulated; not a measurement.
{"film": "amorphous Ga–Zn oxide (Ga:Zn = 1:5)", "defect": "an oxygen vacancy", "method": "Plane-wave PAW DFT in VASP 6.6.1, with the potentials In_d, Ga_d_GW, Zn, O and H, at 450 eV, in a periodic amorphous cell of about 72 metal atoms, made self-consistent at the one k-point (¼, ¼, ¼). Each run begins with a rough one in PBEsol, which in a charged cell gives a BRMIX warning, as it starts from neutral atoms. Every run is a single point at a structure that r²SCAN relaxed in our DFT code, in a cell that a learned potential had quenched. A defect's structure is a minimum from a search about one site. It needn't be the lowest there, nor its charge the stable one. The cell has one defect for about 100 O, and a uniform background cancels any charge. Its O are matched to the perfect film's by the least movement, which also names any vacant site, and a distance from the defect is from the nearest of that site and its H. r²SCAN and LAK are meta-GGAs, and HSE06 is a screened hybrid. A quadrupole coupling, as NMR sees it, is C_Q = eQV_zz/h, where V_zz is the largest principal value in size of the electric field gradient at the nucleus, with the atoms at rest and no spin. η is that tensor's asymmetry, from 0 to 1, and near 1 the sign of C_Q means little. Q is 2.85783 for ²H, −25.58 for ¹⁷O, 772 for ¹¹⁵In, 107 for ⁷¹Ga and 122 for ⁶⁷Zn, in mb (Pyykkö, Mol. Phys. 116, 1328, 2018), the last good to 8%. The cores are frozen, so their polarisation is left out. The atoms described are any H, any hydroxyl's O, the nearest metal to any H on metal and, where electrons are trapped, the nearby metal or pair of metals whose spheres gain most s electrons in r²SCAN. Beside an H, those must also match the metals that hold the electrons in our DFT code. If that leaves no O or no metal, the most changed one is added, which is that within 4 Å whose 1s level the defect moves most, up or down. In, Ga and Zn count as bonded to O within 2.65, 2.35 and 2.5 Å, and to H within 2.45, 2.2 and 2.25, and H to O within 1.3.", "film's_making": "The film is modelled by 7 cubic, periodic and stoichiometric cells of 150 atoms, with no surface and no hydrogen of their own. A learned potential cooled each from a melt, at 30 K/ps from 1,900 to 700 K, at no pressure. Most compositions were cooled more slowly, but those like this one then tend to crystallise. 1 more of this film's cells was dropped for beginning to crystallise. r²SCAN relaxed the cells to zero pressure, though a cube keeps a shear stress of about 1 GPa, and aged them: it put a vacancy (neutral, and +2) or a proton at each O, or a hydride beside each metal atom, relaxed, undid that and relaxed again, and kept any form that was over 0.04 eV lower with no O–O or metal–metal bond. A wider search can still find lower ones. A sputtered or ALD film isn't made so, and its structure may differ.", "known_errors": "Against PySCF's r²SCAN with all electrons in 11 small molecules, the gradients at In, Ga and Zn were on average 10 to 12% too small with the usual potentials, and 2 to 4% with semicore ones, which free the next s and p shells. With either they were about 4% too small at O, and 3% too large at H. In four cells of amorphous InGaZnO₄, semicore potentials raised In's by 10%, Ga's by 9% and Zn's by 4%. No value here is corrected for that. In five defects' cells with the usual potentials, a cutoff of 600 eV or four k-points moved an element's in r²SCAN by under 1% on average. No larger cell was tried, and no second code has repeated a film.", "lab_check": "Against seven measured couplings of Zn, Ga and O in crystalline oxides and hydroxides, r²SCAN's median miss was 20%, which misses our bar of 15%, LAK's 20% and HSE06's 18%. r²SCAN's were 20 to 26% too small at three Ga, 43% at the one Zn, and up to 17% too large at three O. With semicore potentials, which we tried afterwards, its median miss was 18%. We found none at In or H, or in a film.", "series": "Quadrupole couplings: oxygen vacancies in amorphous Ga–Zn oxide (Ga:Zn = 1:5)", "cell": {"name": "cell 5, site 128", "atoms_with_no_defect": "Ga12 Zn60 O78", "side_Å": 12.34, "film's_density_g/cm³": 5.27}, "charge": "+2", "metals_about_the_vacant_site_in_the_perfect_film": "Zn4", "atoms_within_4_Å_of_the_defect_or_described_below,_by_their_numbers_in_this_cell,_xyz_in_Å": "the vacant site: 0.00 0.00 0.00; Zn 14: 1.69 -0.98 0.65; O 97: 0.11 -2.15 0.53; Zn 40: -1.73 -1.32 0.95; Zn 18: -0.09 2.53 0.31; O 87: 2.45 -0.34 -1.00; O 119: -0.25 -1.62 -2.33; O 84: -1.05 1.98 1.79; Zn 17: 1.32 -0.55 -2.64; O 86: -2.99 0.09 0.55; O 141: -0.36 2.63 -1.55; O 93: 1.92 2.41 0.43; Ga 6: -0.06 -3.04 -1.13; Zn 62: 2.68 1.67 -1.28; O 122: 2.62 -0.54 2.23; Zn 53: -1.99 -1.22 -2.96; Zn 70: -2.91 1.89 1.52; Zn 46: 2.90 1.51 2.16; O 83: -2.13 -1.84 2.79; Zn 12: -3.71 1.08 -0.96", "about_this_form": ["The film doesn't go back once this defect is undone, so its changes include a lasting rearrangement."], "nuclei": [{"nucleus": "¹⁷O of atom 97", "is": "the most changed O within 4 Å", "neighbours_(and_how_many_O_each_metal_has)": "Ga at 1.89 Å (4 O), Zn at 1.97 Å (3 O), Zn at 2.06 Å (4 O), Zn at 2.28 Å (5 O)", "from_the_defect_Å": 2.22, "in_the_perfect_film": "Ga at 1.87 Å (4 O), Zn at 1.99 Å (4 O), Zn at 2.05 Å (5 O), Zn at 2.06 Å (4 O)", "moved_from_there_Å": 1.02, "in_the_perfect_film_in_r²SCAN": {"C_Q_MHz": 3.41, "η": 0.65}, "C_Q_MHz": {"r²SCAN": 2.72, "LAK": 2.59, "HSE06": 2.8}, "η": {"r²SCAN": 0.33, "LAK": 0.35, "HSE06": 0.32}}, {"nucleus": "⁶⁷Zn of atom 14", "is": "the most changed metal within 4 Å", "neighbours": "O at 1.89, 1.92 and 1.97 Å; nearest metal Zn at 2.82 Å", "from_the_defect_Å": 2.06, "in_the_perfect_film": "O at 1.92, 1.94, 1.99 and 2.02 Å; nearest metal Zn at 2.79 Å", "moved_from_there_Å": 0.2, "in_the_perfect_film_in_r²SCAN": {"C_Q_MHz": -20.2, "η": 0.56}, "C_Q_MHz": {"r²SCAN": 50.7, "LAK": 51.8, "HSE06": 51.3}, "η": {"r²SCAN": 0.21, "LAK": 0.21, "HSE06": 0.22}}], "other_atoms_within_4_Å": {"columns": "the atom (and its neighbours), its distance from the defect in Å, C_Q in MHz in the perfect film in r²SCAN, the same here in r²SCAN, LAK and HSE06, and η here in r²SCAN", "rows": ["Zn 40 (4 O, was 3 O) 2.37 45.7 22.9 23.2 23.2 0.67", "Zn 18 (4 O) 2.55 -12.2 37.4 38.1 38.4 0.91", "O 87 (Zn4) 2.66 2.58 -1.31 -1.23 -1.39 0.28", "O 119 (GaZn2) 2.85 5.04 5.51 5.20 5.68 0.23", "O 84 (GaZn2) 2.87 3.96 4.32 3.92 4.51 0.24", "Zn 17 (4 O) 3.00 28.6 23.5 23.9 -24.5 0.99", "O 86 (Zn4) 3.04 2.31 -2.78 -2.62 -2.89 0.96", "O 141 (GaZn2) 3.07 2.85 2.66 2.44 2.75 0.39", "O 93 (GaZn3) 3.12 -2.40 -2.22 -2.15 -2.35 0.57", "Ga 6 (4 O) 3.24 -12.4 -19.2 -19.2 -20.1 0.72", "Zn 62 (4 O) 3.40 24.7 29.5 30.1 29.6 0.24", "O 122 (Zn4) 3.49 2.96 3.09 2.99 3.14 0.24", "Zn 53 (3 O) 3.77 52.0 54.2 55.3 54.7 0.15", "Zn 70 (4 O) 3.79 -32.9 -34.0 -34.1 -35.7 0.65", "Zn 46 (5 O) 3.92 11.8 -15.0 -15.4 -15.4 0.88", "O 83 (GaZn2) 3.96 4.72 3.32 3.11 3.44 0.66", "Zn 12 (4 O) 3.98 17.0 16.8 17.2 17.1 0.36"]}, "run_times": ["r²SCAN ground state, with core levels and field gradients, in VASP, 2 runs (149 to 150 atoms): 395 to 442 s each on 16 vCPUs (AMD EPYC, Intel Xeon).", "LAK ground state, with core levels and field gradients, in VASP (149 atoms): 638 s on 16 vCPUs (AMD EPYC).", "HSE06 ground state, with core levels and field gradients, in VASP (149 atoms): 2,166 s on 16 vCPUs (Intel Xeon)."]}